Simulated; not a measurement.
{"formula": "La3Pd6Sn5", "space_group": "Pmmn", "property": "Mössbauer parameters", "of": {"nucleus": "119Sn"}, "method": {"name": "r²SCAN", "program": "dft", "known_error": "In our tests its isomer shifts missed 27 measured ones by 0.12 mm/s on average, and its splittings were typically a quarter off, and too large for tin(II)."}, "notes": ["The parameters are for atoms at rest. Velocities are for the γ ray of 23.87 keV. The splitting has the sign of eQVzz, for the excited level's tabulated quadrupole moment Q of −132 mb (Stone, IAEA, INDC(NDS)-0833, 2021). A site's number counts its element's sites in the structure's order.", "The isomer shift is against CaSnO₃ or SnO₂, from the density at the nucleus by a straight line that is fitted to the measured shifts of 27 sites. How well it ranks similar crystals hasn't been tested.", "Spin–orbit coupling is left out, which can move the gradients at and beside Sn. In our tests it moved some heavy elements' by next to nothing, and Bi's in Bi₂Se₃ by over half."], "structure": {"origin_choice": 2, "cell": {"a": 4.529, "b": 13.92, "c": 9.873}, "sites": [["La", "2a", 0.25, 0.25, 0.2288], ["La", "4e", 0.25, 0.5696, 0.2522], ["Pd", "2b", 0.25, 0.75, 0.0279], ["Pd", "2b", 0.25, 0.75, 0.5099], ["Pd", "4e", 0.25, 0.1101, 0.986], ["Pd", "4e", 0.25, 0.5609, 0.6089], ["Sn", "2a", 0.25, 0.25, 0.7965], ["Sn", "4e", 0.25, 0.1301, 0.5178], ["Sn", "4e", 0.25, 0.5774, 0.8845]], "relaxed_in": "r²SCAN", "starting_structure": "a calculated one from the Alexandria database"}, "values": {"sites": {"Sn1": {"isomer_shift_mm_per_s": 1.94, "quadrupole_splitting_mm_per_s": -1.04, "Vzz_1e21_V_per_m2": 12.3, "asymmetry": 0.41, "Vzz_axis": "along c"}, "Sn2": {"isomer_shift_mm_per_s": 1.86, "quadrupole_splitting_mm_per_s": -1.06, "Vzz_1e21_V_per_m2": 12.7, "asymmetry": 0.21, "Vzz_axis": "at 57° to its shortest bond (to Pd)"}, "Sn3": {"isomer_shift_mm_per_s": 1.77, "quadrupole_splitting_mm_per_s": -1.19, "Vzz_1e21_V_per_m2": 14.0, "asymmetry": 0.42, "Vzz_axis": "at 78° to its shortest bond (to Pd)"}}, "mean_isomer_shift_mm_per_s": 1.84}, "ground_state": {"method": "r²SCAN", "program": "dft", "energy_above_hull_meV_per_atom": 19, "magnetic_order": "none"}, "notes_on_the_results": {"notes": ["At Sn1, a coarser mesh of k-points changes the quadrupole splitting by 0.06 mm/s.", "By Löwdin's projections, Sn1's valence shell holds 1.41 s and 2.79 p electrons, of which the p orbital along the axis of Vzz holds 0.82 electrons, and the two across it 0.98 each on average; Sn2's valence shell holds 1.40 s and 2.82 p electrons, of which the p orbital along the axis of Vzz holds 0.84 electrons, and the two across it 0.99 each on average; Sn3's valence shell holds 1.37 s and 2.89 p electrons, of which the p orbital along the axis of Vzz holds 0.88 electrons, and the two across it 1.01 each on average. These counts move charge from anions to cations, so they compare only between sites with like neighbours, and to about 0.03 electron. In our tests an imbalance of under 0.2 electron followed the gradient poorly. In a few test crystals an s electron was worth about +3.6 mm/s of shift, and a p electron −0.4."]}, "run_times": {"this_property": ["r²SCAN single point with electric field gradients, 2 runs (28 atoms): 26 s (162 k-points) and 53 s (84 k-points) on 16 vCPUs.", "r²SCAN single point (28 atoms, 144 k-points): 2.2 min on 16 vCPUs (Intel Xeon).", "Together these used 56 vCPU-minutes."]}}